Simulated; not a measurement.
{"material": "amorphous SiO₂/largely crystalline HfO₂ with an oxide layer of 50% Ca and 50% Dy", "family": "dipole layers between amorphous silica and largely crystalline hafnia", "design": {"dopant": "Ca", "codopant": "Dy", "share": 50}, "added_cations_1e14_per_cm2": {"Ca": 3.63, "Dy": 3.63}, "method": "Learned potentials made this structure. NEP89 quenched the two films, and PET-MAD relaxed them, and then, with every mass set to 25 u, melted the middle of the stack at 5000 K, held it at 3200 K for 4.5 ps, cooled it to 1400 K in 9 ps and then to 100 K, and relaxed it. r²SCAN in our DFT code at 500 eV (PAW, Γ point, dipole correction) then relaxed it for up to 12 steps, towards 0.12 eV/Å. Atoms tagged 0 stayed where the potentials put them, and those tagged 2 moved as one body. The undoped stacks' and crystalline oxides' values were calculated beforehand in our DFT code, with the same PAW files. A threshold shift is the vacuum step of a blank, which is the same stack with a layer of HfO₂, less this stack's. The learned potential is poor for open 4f shells, so it melted Y in place of Dy, and only the DFT relaxation tells the two apart. There Dy is trivalent, with its 4f electrons held in the core, so their levels are left out of the gap.", "check_against_measurements": "This method missed its check: for six elements, differences between mean shifts were 0.32 V off, where 0.25 was allowed and predicting no change gives 0.44. That supports a large change's direction, and not its size. The other quantities are unchecked. No measured shift was compared for Ca. Measured with Dy alone, in other stacks: about −0.25 V from a 1 nm cap, of which an unknown share reached the interface (Van Elshocht et al., Journal of Vacuum Science and Technology B 27, 209, 2009).", "limits": "There is no silicon channel, gate metal or fixed charge, and the layer was put at the interface by hand. The potentials have no explicit long-range electrostatics. PET-MAD's energies favour large dipoles more than r²SCAN's do, so it probably exaggerates differences between layers. The slab's free faces can set its gap. The melt's height is fixed by an assumed volume for each oxide, which the added thickness mostly repeats.", "note": "This is one small glass. Its step scatters from glass to glass by 0.6 to 1.2 V, depending on the layer, so only the mean of many is a prediction. A state's shares are as our DFT code divides it among the atoms, and another division would give other shares.", "caution": "Some of these results are doubtful; see the notes after them.", "zero_of_the_shifts": "The blank only adds HfO₂ to HfO₂, which should shift nothing, yet its vacuum step lies 0.26 ± 0.05 V from that of the stack with no layer, for an unknown cause. So the zero of these shifts is unsure by about that much, and those from the blank were mostly more negative than the measured ones.", "threshold_shift_of_all_cells_V": {"mean": -0.68, "standard_error": 0.082, "cells": 128, "mean_from_the_stack_with_no_layer": -0.415}, "r2SCAN": {"vacuum_step_hafnia_less_silica_eV": 0.075, "slab_gap_eV": 3.967, "highest_filled_state_shares": {"O": 0.95, "Si": 0.0, "Hf": 0.04, "Ca": 0.0, "Dy": 0.01}, "lowest_empty_state_shares": {"O": 0.66, "Si": 0.23, "Hf": 0.03, "Ca": 0.05, "Dy": 0.02}, "threshold_shift_V": -1.697, "largest_force_left_eV_per_angstrom": 0.324, "dopants": {"Ca": {"effective_coordination_number": 5.07, "oxygen_bond_angstrom": 2.425, "share_of_its_oxygens_on_Si": 0.64, "share_of_its_oxygens_on_Hf": 0.5}, "Dy": {"effective_coordination_number": 5.11, "oxygen_bond_angstrom": 2.277, "share_of_its_oxygens_on_Si": 0.3, "share_of_its_oxygens_on_Hf": 0.8}}, "Si_O_Si_bridges": 42, "oxygens_on_one_Si": 12, "O_O_bonds": 0}, "structure_from_the_learned_potentials": {"cell_angstrom": [10.5, 10.5, 29.0], "elements": "O Si O Si O O O Si Si Si Si O O O O O O O Si O O O O O O O O Si Si O O O Si Si Si Si O O O O O Si O Si Si O O Si O O O Si Si Si O O Si O O O O O O O O O O Si Si O O Si O O O O Hf O Hf O Hf O O O O O O O Hf O O O O Hf O Hf Hf Hf Hf Hf O O O O O O O O Hf Hf O O O O O O O O Hf Hf O O Hf O Hf O O Hf O Hf O Hf O O Hf O Hf O Hf Hf O Hf O O O Ca O Dy O Ca Dy O O O Dy O O Dy O Ca Ca O", "tags": "111000110111011110001100110111010010110011110001111000000001000001000001122112111111121221121221221122221211112111222112122222222112112122121122111111111111111111", "positions_angstrom": [[9.656, 5.85, 9.963], [2.433, 4.394, 14.402], [6.266, 2.756, 9.557], [8.991, 2.382, 6.461], [5.299, 9.043, 7.36], [9.316, 6.219, 5.375], [2.003, 5.886, 14.84], [8.911, 0.755, 11.719], [4.609, 7.704, 7.943], [1.99, 5.03, 11.496], [3.178, 10.426, 12.128], [1.603, 9.679, 9.704], [9.418, 9.768, 7.723], [9.114, 1.981, 12.784], [7.099, 5.276, 9.785], [2.02, 9.283, 12.139], [4.524, 5.027, 9.791], [3.86, 3.095, 8.248], [1.38, 1.75, 6.82], [6.755, 5.609, 5.368], [1.004, 8.558, 17.649], [4.506, 7.654, 9.551], [10.026, 8.776, 5.374], [5.055, 3.831, 6.109], [6.019, 3.988, 11.895], [8.393, 1.254, 10.264], [8.08, 2.36, 7.815], [4.383, 6.534, 10.713], [9.837, 6.386, 11.519], [10.425, 0.118, 11.666], [10.437, 7.407, 7.573], [4.643, 9.852, 12.047], [5.292, 5.45, 6.041], [2.692, 6.386, 6.392], [2.452, 0.515, 9.426], [8.342, 5.941, 9.001], [5.472, 6.749, 11.819], [0.458, 5.218, 11.978], [0.071, 2.704, 6.734], [8.96, 0.892, 5.757], [2.086, 4.27, 10.023], [2.481, 0.036, 14.996], [2.577, 4.118, 12.716], [0.686, 9.2, 11.067], [9.948, 10.167, 6.224], [8.339, 5.241, 7.56], [8.464, 3.611, 5.542], [7.369, 1.657, 9.074], [7.849, 10.359, 12.553], [0.957, 9.936, 15.036], [2.715, 1.083, 10.981], [4.161, 2.634, 6.726], [5.199, 0.071, 7.875], [8.218, 5.172, 5.941], [0.951, 0.298, 6.222], [2.693, 2.35, 6.055], [10.4, 7.28, 5.942], [2.547, 5.174, 7.485], [3.906, 0.121, 8.854], [9.923, 8.799, 10.057], [8.208, 7.57, 8.842], [5.4, 6.366, 7.408], [3.919, 6.022, 5.358], [6.625, 0.3, 8.583], [1.715, 1.569, 8.384], [3.799, 4.005, 15.151], [4.995, 1.237, 6.749], [9.597, 8.398, 8.572], [3.162, 4.442, 8.813], [3.12, 7.67, 7.286], [1.366, 6.71, 5.54], [6.101, 4.151, 10.358], [8.301, 5.305, 15.354], [1.926, 9.755, 23.638], [1.927, 6.257, 23.642], [8.49, 6.504, 12.342], [6.061, 4.544, 19.033], [1.925, 2.754, 23.638], [7.825, 1.322, 14.366], [5.963, 6.342, 19.944], [5.853, 1.127, 18.969], [2.567, 1.234, 16.11], [7.858, 1.149, 19.062], [6.742, 5.318, 17.286], [5.222, 0.123, 17.277], [4.332, 4.507, 21.629], [7.994, 10.208, 15.667], [9.581, 4.512, 21.627], [3.077, 8.006, 23.214], [5.74, 9.79, 19.914], [0.431, 9.825, 20.028], [9.585, 8.005, 21.629], [1.24, 3.287, 14.722], [3.074, 1.005, 23.211], [6.852, 1.008, 21.825], [5.922, 9.471, 15.728], [0.491, 9.755, 22.109], [5.742, 6.256, 22.113], [5.523, 8.044, 19.025], [10.368, 8.024, 19.184], [9.578, 1.011, 21.626], [1.606, 4.507, 21.824], [9.618, 9.759, 23.577], [9.616, 2.759, 23.578], [0.514, 6.191, 19.956], [9.619, 6.257, 23.584], [6.332, 7.987, 14.441], [4.131, 4.709, 18.527], [9.848, 9.718, 16.526], [9.818, 4.581, 19.345], [6.856, 4.508, 21.823], [0.235, 2.737, 19.904], [8.0, 4.038, 19.293], [9.777, 3.885, 17.392], [4.328, 1.006, 21.628], [7.178, 6.256, 23.641], [4.368, 9.758, 23.586], [9.153, 6.512, 18.281], [7.893, 3.686, 16.528], [8.323, 1.007, 23.21], [6.567, 8.125, 17.281], [4.368, 6.254, 23.582], [8.328, 8.006, 23.212], [1.611, 8.006, 21.822], [3.074, 4.504, 23.212], [7.175, 2.759, 23.639], [6.858, 8.005, 21.824], [5.738, 2.758, 22.112], [7.177, 9.755, 23.639], [9.72, 0.893, 19.458], [3.594, 1.307, 18.843], [5.739, 9.756, 22.113], [5.47, 2.824, 20.019], [0.255, 0.897, 17.619], [0.489, 2.757, 22.109], [3.775, 8.011, 18.243], [8.326, 4.507, 23.212], [1.603, 1.006, 21.822], [0.686, 2.642, 16.6], [0.491, 6.258, 22.113], [6.206, 2.737, 17.484], [8.077, 6.827, 16.647], [4.333, 8.012, 21.631], [4.365, 2.756, 23.581], [3.596, 9.455, 15.473], [2.877, 5.837, 17.16], [5.85, 0.627, 14.579], [3.033, 3.216, 19.574], [9.53, 7.916, 15.704], [6.897, 5.308, 13.455], [2.887, 10.024, 17.854], [2.862, 6.384, 11.277], [0.294, 7.708, 11.894], [2.8, 0.762, 13.535], [6.395, 8.656, 12.44], [9.052, 9.341, 18.31], [1.837, 3.746, 17.728], [4.838, 2.225, 15.849], [6.828, 3.023, 14.862], [0.775, 7.665, 14.207], [0.946, 2.163, 12.75], [9.176, 2.129, 15.658]]}, "structure_after_r2SCAN": {"cell_angstrom": [10.5, 10.5, 29.0], "elements": "O Si O Si O O O Si Si Si Si O O O O O O O Si O O O O O O O O Si Si O O O Si Si Si Si O O O O O Si O Si Si O O Si O O O Si Si Si O O Si O O O O O O O O O O Si Si O O Si O O O O Hf O Hf O Hf O O O O O O O Hf O O O O Hf O Hf Hf Hf Hf Hf O O O O O O O O Hf Hf O O O O O O O O Hf Hf O O Hf O Hf O O Hf O Hf O Hf O O Hf O Hf O Hf Hf O Hf O O O Ca O Dy O Ca Dy O O O Dy O O Dy O Ca Ca O", "tags": "111000110111011110001100110111010010110011110001111000000001000001000001122112111111121221121221221122221211112111222112122222222112112122121122111111111111111111", "positions_angstrom": [[9.658, 5.874, 9.953], [2.756, 4.551, 14.202], [6.285, 2.746, 9.562], [8.991, 2.382, 6.461], [5.299, 9.043, 7.36], [9.316, 6.219, 5.375], [2.309, 6.001, 14.736], [9.064, 0.76, 11.578], [4.609, 7.704, 7.943], [1.907, 5.13, 11.384], [3.386, 10.383, 12.028], [1.643, 9.648, 9.638], [9.418, 9.768, 7.723], [9.267, 2.025, 12.574], [7.079, 5.278, 9.752], [2.168, 9.277, 12.066], [4.5, 5.024, 9.803], [3.86, 3.095, 8.248], [1.38, 1.75, 6.82], [6.755, 5.609, 5.368], [1.312, 8.423, 17.269], [4.568, 7.66, 9.543], [10.026, 8.776, 5.374], [5.055, 3.831, 6.109], [6.05, 3.966, 11.88], [8.506, 1.233, 10.135], [8.08, 2.36, 7.815], [4.336, 6.562, 10.707], [9.809, 6.513, 11.498], [10.577, 0.139, 11.556], [10.437, 7.407, 7.573], [4.821, 9.735, 11.922], [5.292, 5.45, 6.041], [2.692, 6.386, 6.392], [2.46, 0.508, 9.409], [8.342, 5.941, 9.001], [5.371, 6.702, 11.872], [0.408, 5.317, 11.956], [0.071, 2.704, 6.734], [8.96, 0.892, 5.757], [2.011, 4.302, 9.948], [2.736, 0.108, 14.85], [2.657, 4.274, 12.523], [0.79, 9.19, 11.042], [9.948, 10.167, 6.224], [8.339, 5.241, 7.56], [8.464, 3.611, 5.542], [7.379, 1.65, 9.066], [8.007, 10.345, 12.39], [1.17, 10.162, 14.818], [2.81, 1.062, 10.926], [4.161, 2.634, 6.726], [5.199, 0.071, 7.875], [8.218, 5.172, 5.941], [0.951, 0.298, 6.222], [2.693, 2.35, 6.055], [10.4, 7.28, 5.942], [2.547, 5.174, 7.485], [3.906, 0.121, 8.854], [9.994, 8.741, 10.047], [8.208, 7.57, 8.842], [5.4, 6.366, 7.408], [3.919, 6.022, 5.358], [6.625, 0.3, 8.583], [1.715, 1.569, 8.384], [4.237, 4.142, 14.648], [4.995, 1.237, 6.749], [9.597, 8.398, 8.572], [3.162, 4.442, 8.813], [3.12, 7.67, 7.286], [1.366, 6.71, 5.54], [6.098, 4.149, 10.349], [8.612, 5.471, 15.016], [2.345, 9.954, 23.175], [2.346, 6.456, 23.18], [8.364, 6.758, 12.134], [6.272, 4.824, 18.5], [2.343, 2.954, 23.176], [7.948, 1.341, 14.12], [6.346, 6.548, 19.526], [6.106, 1.369, 18.585], [2.898, 1.308, 15.94], [8.162, 1.492, 18.598], [6.874, 5.501, 16.682], [5.489, 0.403, 16.918], [4.75, 4.707, 21.166], [7.956, 10.251, 15.417], [9.999, 4.712, 21.165], [3.495, 8.205, 22.751], [6.167, 10.023, 19.516], [0.928, 9.982, 19.534], [10.003, 8.204, 21.166], [1.628, 3.386, 14.571], [3.492, 1.205, 22.748], [7.27, 1.207, 21.363], [5.92, 9.564, 15.489], [0.909, 9.954, 21.646], [6.16, 6.456, 21.65], [5.651, 8.269, 18.812], [10.541, 8.15, 18.698], [9.996, 1.211, 21.163], [2.025, 4.707, 21.361], [10.036, 9.958, 23.114], [10.034, 2.959, 23.116], [0.835, 6.346, 19.433], [10.038, 6.456, 23.122], [6.675, 7.928, 14.371], [4.344, 5.155, 18.22], [9.885, 10.18, 16.084], [10.146, 4.736, 18.857], [7.274, 4.708, 21.36], [0.5, 2.921, 19.464], [8.284, 4.343, 18.574], [10.114, 3.96, 16.92], [4.746, 1.206, 21.166], [7.597, 6.456, 23.179], [4.787, 9.957, 23.124], [9.328, 6.785, 17.747], [8.169, 3.922, 16.265], [8.741, 1.207, 22.748], [6.623, 8.282, 17.031], [4.787, 6.454, 23.119], [8.746, 8.205, 22.75], [2.03, 8.206, 21.36], [3.492, 4.704, 22.75], [7.593, 2.958, 23.177], [7.277, 8.205, 21.362], [6.156, 2.957, 21.65], [7.596, 9.955, 23.176], [9.969, 1.039, 19.062], [3.86, 1.601, 18.561], [6.158, 9.955, 21.651], [5.8, 3.121, 19.582], [0.7, 0.997, 17.37], [0.907, 2.957, 21.647], [3.862, 8.422, 18.15], [8.744, 4.707, 22.749], [2.021, 1.206, 21.359], [1.148, 2.768, 16.42], [0.909, 6.457, 21.65], [6.378, 2.985, 17.133], [8.177, 7.128, 16.071], [4.752, 8.212, 21.169], [4.783, 2.956, 23.118], [3.786, 9.422, 15.172], [2.781, 6.424, 17.199], [5.96, 0.715, 14.269], [3.43, 3.561, 19.322], [9.693, 8.292, 15.34], [6.611, 5.274, 13.558], [2.72, 10.314, 17.966], [2.755, 6.492, 11.079], [0.328, 7.777, 11.934], [3.068, 0.806, 13.384], [6.706, 8.476, 12.301], [9.367, 9.711, 17.968], [2.124, 3.996, 17.536], [5.08, 2.324, 15.522], [7.159, 3.108, 14.641], [1.114, 7.864, 14.199], [1.138, 2.122, 12.714], [9.534, 1.742, 15.41]]}, "notes_on_the_results": {"known_limit": "Where our DFT code holds a lanthanide's 4f shell in the core, it uses pslibrary's PAW files with an added f projector. That projector was set by agreement with VASP, so a repeat in VASP isn't wholly independent. "}, "run_times": ["melt and quench of 2 cells with the learned potential PET-MAD, 64 runs (162 atoms): 2,986 to 5,353 s each on 4 vCPUs (AMD EPYC, Intel Xeon).", "r²SCAN relaxation in our DFT code, 128 runs (162 atoms): 137 to 1,012 s each on 16 vCPUs (AMD EPYC, Intel Xeon).", "HSE06 single point in our DFT code, 4 runs (162 atoms): 480 to 729 s each on 16 vCPUs (AMD EPYC)."]}